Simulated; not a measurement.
{"material": "amorphous Hf₇₄Si₁₈Mg₈ oxide", "nominal_atomic_percent": {"Hf": 25.34, "Mg": 2.74, "O": 65.75, "Si": 6.16}, "how_its_cells_were_made": "The learned potential PET-MAD-S 1.6 cooled 6 melts of about 99 atoms (starting temperature 4100 to 4500 K) at 90 to 99 K/ps, with its pressure corrected to DFT's, to 45% of their starting temperature, and then to 300 K in a few ps. VASP, in r²SCAN+rVV10 without spin, then relaxed each glass's atoms and volume at 0 K. Springs kept the hot anions from pairing. So fast a quench leaves more disorder than a real glass has, and the composition may really crystallise or unmix.", "cells": 6, "density": {"method": "The volume that VASP's r²SCAN+rVV10 gave after the learned potential's quench.", "known_error": "It was 4% from the measured density (root mean square) in 45 oxide glasses and dense films.", "g_per_cm3": 7.72}, "thermal_conductivity": {"method": "Calculated by the harmonic theory of Allen and Feldman, in r²SCAN+rVV10 without spin, by our plane-wave PAW DFT code. That relaxed each cell's atoms again at its volume, to 0.003 eV/Å, and found its force constants by perturbation theory, at 500 eV and Γ. They were interpolated to 4×4×4 wavevectors, with the long-ranged forces of the Born charges. A mode's diffusivity sums its couplings to the others by the heat flux, and we gave that sum's delta function a Gaussian's standard deviation of 1.2 meV, which is four spacings of the lower half of the modes. The modes have Bose–Einstein statistics, and the structure is frozen at every temperature. Anharmonicity, the long free paths of sound waves, any electrons' heat and a film's interfaces are left out.", "known_error": "It usually reads low, and it failed its check on films. For about 55 bulk oxide glasses at room temperature, it gave a median 0.8 of the measured value, and 0.65 to 1.1 for eight in ten. About a quarter of those were measured as diffusivities, which we multiplied by our own heat capacities. For 19 oxide and nitride films the median was 0.8 too, but that range was 0.5 to 1.6, and it predicted the changes between one laboratory's films no better than assuming none. In–Zn and In–Ga–Zn oxides read 0.45 to 0.75, and no oxide of Hf or Zr could be checked. Other temperatures are nearly unchecked, and the cold values can be much lower still, as Si₃N₄'s was at 100 K.", "numerical_tests": "In tests on three to fourteen oxide cells each, other k-points, a higher cutoff or HSE06 moved the value at 300 K by under 2%. Twice the atoms moved Al₂O₃'s by 2%, and SiO₂'s by −1 ± 8%. VASP's force constants, with our own sum, agreed within 3% in two cells.", "cautions": ["Some of these results are doubtful; see the notes after them."], "at_300_k_w_per_m_k": 0.736, "its_standard_error_over_the_cells": 0.01, "by_cell_at_300_k_w_per_m_k": {"1": 0.714, "2": 0.725, "3": 0.78, "4": 0.778, "5": 0.736, "6": 0.686}, "thermal_diffusivity_at_300_k_mm2_per_s": 0.307, "by_temperature_w_per_m_k": {"100 K": 0.366, "150 K": 0.503, "200 K": 0.606, "250 K": 0.682, "300 K": 0.736, "400 K": 0.806, "500 K": 0.845, "600 K": 0.869}, "notes_on_the_results": {"cautions": ["In cells 3 and 6, some interpolated modes away from Γ are imaginary, and are left out.", "Cell 3: It had an imaginary mode of 11.5 cm⁻¹ at Γ, and was pushed along that and relaxed again."]}}, "minimum_thermal_conductivity": {"method": "Cahill and Pohl's formula, for comparison, with the speeds of sound from Voigt's averages of VASP's r²SCAN+rVV10 elastic constants. For those a learned potential proposed how the ions follow a strain.", "known_error": "For about 75 oxides and nitrides, the value at 300 K was a median 1.0 times the measured one, and 0.7 to 1.6 for eight in ten. Such cells' Young's moduli average about a fifth under the measured ones, so the speeds are probably a tenth low.", "longitudinal_and_transverse_speeds_km_per_s": [4.75, 2.53], "at_300_k_w_per_m_k": 0.92, "at_high_temperature_w_per_m_k": 1.0}, "thermodynamics": {"method": "Our harmonic sums over the same r²SCAN+rVV10 modes of our DFT code, at constant volume.", "known_error": "They weren't checked against measurements. They leave out anharmonicity, expansion, the glass transition and the configurational entropy.", "heat_capacity_j_per_g_k": {"100 K": 0.128, "150 K": 0.192, "200 K": 0.243, "250 K": 0.282, "300 K": 0.311, "400 K": 0.351, "500 K": 0.374, "600 K": 0.389}, "vibrational_entropy_at_300_k_j_per_k_and_mole_of_atoms": 19.1, "zero_point_energy_mev_per_atom": 74.5}, "vibrations": {"method": "Our sums over the same harmonic r²SCAN+rVV10 modes and Allen–Feldman diffusivities of our DFT code, with the cells pooled. A participation ratio is 1 where all atoms share a mode's energy equally.", "known_error": "They weren't checked against measurements. In four cells of various glasses, VASP's wavenumbers agreed within about 5 cm⁻¹ (root mean square). So small a cell describes the lowest band poorly, and overstates a localised mode's participation ratio.", "columns": ["per cent of the modes", "their mean diffusivity in mm²/s", "per cent of the conductivity at 300 K", "their mean participation ratio at Γ", "per cent of the infrared intensity at Γ, by the Born charges of every cell"], "by_wavenumber_per_cm": {"0 to 100": [9.2, 0.535, 22.0, 0.21, 0.7], "100 to 200": [17.5, 0.332, 25.1, 0.29, 4.3], "200 to 300": [14.8, 0.255, 15.1, 0.36, 13.1], "300 to 400": [13.3, 0.271, 12.9, 0.34, 18.8], "400 to 500": [13.5, 0.268, 11.2, 0.31, 18.9], "500 to 600": [11.2, 0.254, 7.4, 0.29, 14.5], "600 to 700": [6.5, 0.276, 3.9, 0.24, 7.5], "700 to 800": [5.0, 0.174, 1.5, 0.15, 5.1], "800 to 900": [3.1, 0.09, 0.4, 0.08, 4.7], "900 to 1000": [3.6, 0.094, 0.3, 0.07, 6.7], "1000 to 1100": [2.0, 0.12, 0.2, 0.06, 5.4], "1100 to 1200": [0.2, 0.059, 0.0, 0.02, 0.4]}}, "dielectric_response": {"method": "Perturbation theory in r²SCAN+rVV10 by our DFT code, on a shifted 2×2×2 mesh, with the ions' part from the harmonic modes at Γ. One soft mode can dominate that part in a cell, so these are medians over every cell.", "known_error": "These weren't themselves checked against measurements. In 356 oxide cells both constants were a median 2% above those of a method in VASP, whose static constant erred by about 25% against measured oxides. That one was 1.6 to 1.8 times too high for five of nine films with much La or Zr, and only 0.4 to 0.6 of the four highest measured constants, those of Nb₂O₅, SrTa₂O₆, LaLuO₃ and a bismuth borate.", "electronic_dielectric_constant": 3.82, "static_dielectric_constant": 15.0, "mean_born_charges_e": {"Hf": 4.84, "Mg": 2.21, "O": -2.29, "Si": 3.46}}, "run_times": ["r²SCAN+rVV10 relaxation, perturbation theory with a field and Allen–Feldman sums in our DFT code, 6 runs (97 to 100 atoms): 659 to 1,154 s each on 16 vCPUs (AMD EPYC)."]}